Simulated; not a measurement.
{"formula": "PdTiF6", "space_group": "R-3", "property": "infrared spectrum", "method": {"name": "r²SCAN, from the harmonic vibrations at Γ and the Born charges, with those charges from Berry phases, and with the electronic permittivity in HSE06", "program": "dft", "known_error": "In our tests of r²SCAN on 200 measured infrared and Raman lines of 41 crystals, half of the frequencies were within 1.6% and nine in ten within 7%, soft ones worst, but no intensity was compared with a measurement; none of those tests was on a magnet."}, "notes": ["In our tests HSE06's electronic permittivity was 5% below the measured one in MnO, and 7 to 25% below PBEsol+U's in four oxides.", "By symmetry, the optical modes are 3Ag + 3Eg, seen in Raman spectra alone; and 4Au + 4Eu, seen in infrared spectra alone.", "Only a few kinds of bond are examined in naming a mode's motion, so it may also stretch others.", "The magnetic order has less symmetry than the atoms, and the modes are averaged over its domains, so any splitting that it causes is left out.", "The lines are at their harmonic, transverse frequencies. Stability away from Γ wasn't calculated. Intensities are areas, averaged over directions and for a mole of the formula as it's written. A relative one has the largest as 100, and is null where symmetry forbids the line. Brackets give the direction of the field that is absorbed. Only the main shares of the kinetic energy are given.", "The remaining notes are on the crystal's structure and ground state.", "r²SCAN can choose the wrong magnetic order, or give one to a crystal that really has none."], "caution": "The crystal's structure or ground state is in some doubt; see the notes after the results.", "values": {"infrared_active_lines": 8, "strongest_line_cm-1": 510, "its_intensity_km_per_mol": 2339, "total_intensity_km_per_mol": 4438, "highest_polar_longitudinal_frequency_cm-1": 720, "lines": [{"frequency_cm-1": 119, "symmetry": "Eg", "relative_intensity": null, "raman_active": true, "kinetic_energy": "F 100%", "motion": "turns TiF₆ groups"}, {"frequency_cm-1": 151, "symmetry": "Eu (⊥ c)", "relative_intensity": 2, "raman_active": false, "kinetic_energy": "F 84%, Pd 15%", "motion": "bends TiF₆ groups"}, {"frequency_cm-1": 158, "symmetry": "Au (∥ c)", "relative_intensity": 3, "raman_active": false, "kinetic_energy": "F 64%, Pd 34%"}, {"frequency_cm-1": 196, "symmetry": "Eu (⊥ c)", "relative_intensity": 8, "raman_active": false, "kinetic_energy": "F 53%, Pd 30%, Ti 17%"}, {"frequency_cm-1": 202, "symmetry": "Ag", "relative_intensity": null, "raman_active": true, "kinetic_energy": "F 100%", "motion": "turns TiF₆ groups"}, {"frequency_cm-1": 235, "symmetry": "Au (∥ c)", "relative_intensity": 7, "raman_active": false, "kinetic_energy": "F 83%", "motion": "bends TiF₆ groups"}, {"frequency_cm-1": 276, "symmetry": "Ag", "relative_intensity": null, "raman_active": true, "kinetic_energy": "F 100%", "motion": "bends TiF₆ groups"}, {"frequency_cm-1": 296, "symmetry": "Eg", "relative_intensity": null, "raman_active": true, "kinetic_energy": "F 100%", "motion": "bends TiF₆ groups"}, {"frequency_cm-1": 322, "symmetry": "Au (∥ c)", "relative_intensity": 0, "raman_active": false, "kinetic_energy": "F 52%, Ti 27%, Pd 21%", "motion": "bends TiF₆ groups"}, {"frequency_cm-1": 332, "symmetry": "Eu (⊥ c)", "relative_intensity": 10, "raman_active": false, "kinetic_energy": "F 57%, Ti 28%", "motion": "bends TiF₆ groups"}, {"frequency_cm-1": 478, "symmetry": "Eg", "relative_intensity": null, "raman_active": true, "kinetic_energy": "F 100%", "motion": "stretches Ti–F antisymmetrically"}, {"frequency_cm-1": 510, "symmetry": "Eu (⊥ c)", "relative_intensity": 100, "raman_active": false, "kinetic_energy": "F 64%, Ti 36%", "motion": "stretches Ti–F antisymmetrically"}, {"frequency_cm-1": 521, "symmetry": "Au (∥ c)", "relative_intensity": 59, "raman_active": false, "kinetic_energy": "F 59%, Ti 41%", "motion": "stretches Ti–F antisymmetrically"}, {"frequency_cm-1": 626, "symmetry": "Ag", "relative_intensity": null, "raman_active": true, "kinetic_energy": "F 100%", "motion": "stretches Ti–F symmetrically"}]}, "structure": {"cell": {"a": 5.152, "c": 14.113}, "sites": [["Pd", "3a", 0, 0, 0], ["Ti", "3b", 0, 0, 0.5], ["F", "18f", 0.0276, 0.3801, 0.2435]], "relaxed_in": "r²SCAN", "starting_structure": "a calculated one, made by putting other elements into a structure from the Materials Project or the Crystallography Open Database and relaxing it with the learned potential PET-OMat"}, "ground_state": {"method": "r²SCAN", "program": "dft", "energy_above_hull_meV_per_atom": 0, "magnetic_order": "antiferromagnetic"}, "notes_on_the_results": {"notes": ["The Born charges, as means over directions and each element's atoms, are 2.56 for Pd, 5.29 for Ti and −1.31 for F. A line's dipole needn't follow from the mean Born charges, since their principal values run from −2.72 to −0.55 for F.", "The remaining notes are on the crystal's structure and ground state.", "Without a U, the gap in r²SCAN of a compound with moments on an open d shell can be several times too narrow."]}, "run_times": {"this_property": ["r²SCAN finite-difference Γ-point phonons with their ground state (16 atoms, 80 k-points, spin-polarised): 6.8 min on 16 vCPUs (AMD EPYC).", "r²SCAN single point with Berry-phase polarisation, 25 runs (16 atoms, 144 k-points, spin-polarised): 15 to 42 s each on 16 vCPUs, summing to 10 min.", "HSE06 single point (16 atoms, 24 k-points, spin-polarised): 32 s on 16 vCPUs (AMD EPYC).", "HSE06 DFPT permittivity and Born charges with their ground state (16 atoms, 24 k-points, further k-points of its own for the field's response, spin-polarised): 3.9 min on 32 vCPUs (AMD EPYC).", "Together these used 6.7 vCPU-hours."]}}